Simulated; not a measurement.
{"formula": "Fe3AuO", "space_group": "Cmcm", "property": "orbital make-up of the electronic states", "method": {"name": "r²SCAN, with Löwdin's projections of the states", "program": "our DFT code", "known_error": "In our tests on 61 crystals, our DFT code and VASP agreed within 0.05 eV on a centre and 1 point on a share nine times in ten, but another choice of orbitals often changes a share by 10 to 60% of itself, and typically moves a centre by 0.1 eV, or by 0.3 for an early metal's d and 0.7 for a metal's p."}, "notes": ["Our DFT code projects the states on free atoms' orbitals, made orthogonal by Löwdin's method, and our own script averages over energy, so counts and shares are approximate.", "A shell's centre is the mean energy of the middle 80% of its filled states, over all its element's atoms, and its marks are the means around their 10% and 90% points. Its count includes its share of the bonds, so a formally empty shell has one too.", "What a shell has below the lowest energy that is counted, as in the 2s bands of N, O and F, is left out, so its count can be short.", "Energies are from the Fermi level, and states are counted down to −12 eV. A shell may have gaps between its marks, so its centre is a mean and needn't be a level. Weight in a distant band can pull a mark far out, and the centre too.", "Densities of states are of both spins, and are converged to about 5%, except beside narrow peaks and in dips. Those at the Fermi level are averaged over about 0.1 eV, so beside a steep edge they take in its tail.", "The rest of the states lies in shells that aren't named, such as most elements' outer s, or in no orbital, as between the atoms. Most metals' empty p shells aren't projected on, so their neighbours' counts and shares take in part of that weight.", "These states are calculated without spin–orbit coupling, which would split Au 5d.", "The remaining notes are on the crystal's structure and ground state.", "r²SCAN can give a metal moments that are too large, or that the real one lacks, and can choose the wrong order.", "r²SCAN puts the magnetic metals Cr, Fe and Co too low in energy beside many of their compounds, so this crystal's energy above the hull may be too high."], "caution": "The crystal's structure or ground state is in some doubt; see the notes after the results.", "values": {"filled_shells": {"Fe 3d": {"electrons_per_atom": 6.5, "centre_eV": -3.17, "lower_mark_eV": -5.8, "upper_mark_eV": -0.8}, "Au 5d": {"electrons_per_atom": 9.6, "centre_eV": -5.37, "lower_mark_eV": -6.7, "upper_mark_eV": -3.0}, "O 2p": {"electrons_per_atom": 5.1, "centre_eV": -6.32, "lower_mark_eV": -8.1, "upper_mark_eV": -2.3}}, "states_at_the_fermi_level_per_eV_per_atom": 0.35, "mean_states_per_eV_per_atom_in_ranges_from_the_fermi_level": {"−1.5 to 0 eV": 0.67, "−0.3 to 0 eV": 0.44, "0 to 0.3 eV": 0.35, "0 to 1.5 eV": 0.79}, "shares_at_the_fermi_level_percent": {"Fe 3d": 68, "O 2p": 5, "Au 5d": 4, "the rest": 23}, "states_at_the_fermi_level_per_eV_per_atom_of_its_element": {"Fe 3d": 0.4, "Au 5d": 0.076, "O 2p": 0.09}}, "structure": {"cell": {"a": 2.77, "b": 10.223, "c": 8.804}, "sites": [["Fe", "4c", 0, 0.0011, 0.25], ["Fe", "8f", 0, 0.3549, 0.528], ["Au", "4c", 0, 0.2677, 0.25], ["O", "4a", 0, 0, 0]], "relaxed_in": "r²SCAN", "starting_structure": "a calculated one from the Alexandria database"}, "ground_state": {"method": "r²SCAN", "program": "our DFT code", "energy_above_hull_meV_per_atom": 230, "magnetic_order": "ferromagnetic"}, "notes_on_the_results": {"notes": ["Within 1.5 eV of the Fermi level the density of states, per eV and atom and averaged over about 0.1 eV, is highest (1.41) at the upper end of that range. Within 1.5 eV of the Fermi level it is lowest (0.33) at +0.10 eV.", "The remaining notes are on the crystal's structure and ground state.", "The crystal's relaxation began in space group C222_1 with 10 atoms in the primitive cell, and ended within 0.03 Å of the higher symmetry of space group Cmcm.", "The search of magnetic orders also led to another form, with space group Amm2 and 12.62 Å³ per atom, which is 10 meV per atom lower, and which the energy above the hull doesn't count."]}, "run_times": {"this_property": ["Our DFT code, r²SCAN single point with density of states (10 atoms, 676 k-points, 4,608-point k-mesh for the density of states, spin-polarised): 57 s on 16 vCPUs (AMD EPYC)."]}}